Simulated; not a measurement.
{"formula": "AgScTe2", "space_group": "P-3m1", "property": "lattice thermal conductivity", "of": {"temperature_K": 300}, "method": {"name": "the phonons' Boltzmann equation with three-phonon, four-phonon and isotope scattering, and wave-like tunnelling between branches, on forces from r²SCAN+rVV10", "program": "The DFT code, phono3py 4.13 and FourPhonon 1.3, with our own scripts for the force constants", "known_error": "In our test of r²SCAN near 300 K on 7 crystals with such strongly damped phonons, it was typically a factor of 1.4 from the measured value, and mostly too low."}, "notes": ["The crystal is taken as perfectly ordered, and any mixing of its elements on one kind of site, as in a solid solution, would usually lower the conductivity, and greatly if their masses differ widely.", "The conductivity is a mean over directions, for the perfect lattice as it is at 0 K, whether or not that survives to this temperature.", "The force constants were fitted to the forces in 108 randomly displaced supercells, with Born charges found by perturbation theory with r²SCAN.", "The strongest bonds set the cubic forces' share, which says little of a loosely held atom.", "The carriers' medians are weighted by the heat that each mode carries, and that of the free path needn't be the product of the other two. These medians follow whichever modes still carry the heat, so more scattering can raise them.", "Branches are counted from the lowest at each wavevector.", "The phonons' mesh has 3,971 wavevectors, and a listed mode's share of the heat is that of all its equivalent wavevectors together. The modes nearest Γ also stand for the longer waves that the mesh misses, so their shares, and those of the lowest frequencies, depend on the mesh. The four-phonon rates are sampled at random, so the lifetime and share of a mode that is scattered mostly that way can be far off.", "Tunnelling between branches is in the conductivity, and is left out of the shares of the heat and of the medians.", "Wavevectors q are in the reciprocal axes of the conventional cell.", "The values leave out spin–orbit coupling.", "The remaining notes are on the crystal's structure and ground state.", "r²SCAN+rVV10 puts Cu's and Ag's filled d levels too high, so such a compound's gap is typically 0.6 to 1.1 eV too narrow, and can close.", "With spin–orbit coupling a gap in r²SCAN+rVV10 is usually too narrow, so it needn't be nearer the real one than the gap without."], "caution": "Some of these results are doubtful; see the notes after them.", "structure": {"cell": {"a": 4.185, "c": 6.857}, "sites": [["Ag", "1a", 0, 0, 0], ["Sc", "1b", 0, 0, 0.5], ["Te", "2d", "1/3", "2/3", 0.2563]], "relaxed_in": "r²SCAN+rVV10", "starting_structure": "a calculated one from the Alexandria database"}, "values": {"conductivity_W_per_m_K": 1.0, "conductivity_by_axis_W_per_m_K": {"a": 1.1, "b": 1.1, "c": 0.81}, "isotopically_pure_conductivity_W_per_m_K": 1.0, "conductivity_in_100_nm_grains_W_per_m_K": 0.82, "conductivity_by_axis_within_one_100_nm_grain_W_per_m_K": {"a": 0.91, "b": 0.91, "c": 0.64}, "frequency_below_which_heat_is_carried_in_100_nm_grains_cm-1": {"50%": 74, "90%": 198}, "percent_of_heat_by_the_lowest_three_branches_in_100_nm_grains": 42, "lattice_thermal_diffusivity_mm2_per_s": 0.65, "isochoric_heat_capacity_MJ_per_m3_K": 1.55, "heat_carriers": {"median_free_path_nm": 2.8, "median_speed_km_per_s": 1.8, "median_lifetime_ps": 1.4, "percent_of_heat_capacity_that_carries_half_the_heat": 2.8}, "frequency_below_which_heat_is_carried_cm-1": {"50%": 47, "90%": 194}, "percent_of_heat_by_frequency_cm-1": {"0 to 25": 35, "25 to 50": 17, "50 to 75": 9, "75 to 100": 12, "100 to 125": 5, "125 to 150": 1, "150 to 175": 2, "175 to 200": 12, "200 to 225": 6, "over 225": 1}, "percent_of_heat_by_branch": {"1": 14, "2": 17, "3": 23, "4": 8, "5": 7, "6": 5, "7 to 12": 26}, "modes_that_carry_the_most_heat": [{"branch": 3, "at": "q = (1/19, 0, 0)", "equivalent_wavevectors": 6, "frequency_cm-1": 18, "speed_km_per_s": 3.6, "lifetime_ps": 51, "percent_of_heat": 8.7}, {"branch": 3, "at": "q = (0, 0, 1/11)", "equivalent_wavevectors": 2, "frequency_cm-1": 16, "speed_km_per_s": 3.7, "lifetime_ps": 74, "percent_of_heat": 4.3}, {"branch": 2, "at": "q = (1/19, 0, 0)", "equivalent_wavevectors": 6, "frequency_cm-1": 9, "speed_km_per_s": 1.9, "lifetime_ps": 91, "percent_of_heat": 4.0}, {"branch": 1, "at": "q = (0, 1/19, 1/11)", "equivalent_wavevectors": 6, "frequency_cm-1": 12, "speed_km_per_s": 1.8, "lifetime_ps": 100, "percent_of_heat": 3.5}, {"branch": 2, "at": "q = (1/19, 0, 1/11)", "equivalent_wavevectors": 6, "frequency_cm-1": 12, "speed_km_per_s": 1.8, "lifetime_ps": 73, "percent_of_heat": 2.5}, {"branch": 3, "at": "q = (1/19, 0, 1/11)", "equivalent_wavevectors": 6, "frequency_cm-1": 24, "speed_km_per_s": 3.6, "lifetime_ps": 9.7, "percent_of_heat": 1.3}, {"branch": 3, "at": "q = (0, 1/19, 1/11)", "equivalent_wavevectors": 6, "frequency_cm-1": 24, "speed_km_per_s": 3.6, "lifetime_ps": 8.5, "percent_of_heat": 1.2}, {"branch": 3, "at": "q = (1/19, 1/19, 0)", "equivalent_wavevectors": 6, "frequency_cm-1": 30, "speed_km_per_s": 3.3, "lifetime_ps": 9.6, "percent_of_heat": 1.0}], "heat_capacity_weighted_anharmonic_linewidth_percent_of_frequency": 7.1, "cubic_forces_at_classical_thermal_displacements_percent_of_harmonic": 23, "four_phonon_percent_of_heat_carrying_phonons_scattering": 23, "tunnelling_percent_of_conductivity": 15}, "ground_state": {"method": "r²SCAN+rVV10", "program": "dft", "energy_above_hull_meV_per_atom": 4, "magnetic_order": "none"}, "notes_on_the_results": {"notes": ["The conductivity would be 29% higher without four-phonon scattering, and 1% higher in the relaxation-time approximation.", "Our own correction for the longest sound waves, which phono3py's mesh samples poorly, gives 9% of the conductivity.", "The grains' walls are taken to scatter every phonon. The conductivity in grains includes 0.15 W/(m K) of tunnelling, which was calculated again with the walls' scattering added to the modes' widths. The values by axis within one grain include tunnelling.", "Tunnelling isn't calculated again for the mean values without four-phonon scattering and with one isotope of each element, but is held at 0.15 W/(m K).", "By the fitted force constants, the lowest optical mode at Γ is 60 cm⁻¹, moving the atoms mostly perpendicular to c, with 73% of its kinetic energy on Ag and 20% on Te; and the lowest mode of the waves that double the cell, at M, is 37 cm⁻¹, moving the atoms mostly perpendicular to c, with 75% of its kinetic energy on Ag and 21% on Te. Under 40 cm⁻¹ the fit can be off by tens of cm⁻¹, and can hide a weak instability. A mode can be low because its atoms are heavy, so these shares needn't show which atom is held most loosely.", "At 300 K its phonons are strongly damped. Heat then also shifts their frequencies, which is left out, and can change the value by a third or more.", "A separate calculation of its harmonic spectrum, by frozen waves, found no imaginary mode at its own wavevectors."]}, "run_times": {"this_property": ["Drawing of randomly displaced supercells: 1 s on 4 vCPUs (Intel Xeon).", "r²SCAN+rVV10 single point, 108 runs: from 8 s (16 atoms, 36 k-points) to 65 s (32 atoms, 80 k-points) on 16 vCPUs (AMD EPYC), summing to 35 min.", "r²SCAN+rVV10 single point, 4 runs (16 atoms, 3×3×3 k-mesh): 23 s each on 4 vCPUs (AMD EPYC), summing to 92 s.", "r²SCAN DFPT permittivity and Born charges with their ground state (4 atoms, 288 k-points, 972-point k-mesh for the density and further k-points of its own for the field's response): 1.9 min on 4 vCPUs (AMD EPYC).", "phono3py and FourPhonon, phonon Boltzmann transport with three-phonon scattering and randomly sampled four-phonon processes, after a fit of force constants to given forces (4 atoms, 3,971 three-phonon q-points): 6.4 min on 16 vCPUs (AMD EPYC).", "Together these used 11 vCPU-hours."]}}